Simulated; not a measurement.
{"formula": "KTaO3", "space_group": "Pm-3m", "property": "the electronic and static permittivities, Born charges and optical vibrations at Γ", "method": {"name": "the dielectric response, starting from the crystal as relaxed in LDA", "program": "our DFT code", "run_in": "LDA", "as_run": ["Our DFT code calculated the response to a field and the vibrations at Γ by perturbation theory in LDA, for the relaxed crystal."], "by_quantity": ["birefringence: LDA, of the electrons alone, at long wavelengths; in size", "refractive index: LDA, of the electrons alone, at long wavelengths"], "in_general": "Perturbation theory gives the electronic permittivity and, except in most magnets, the Born charges. Where it can't take the ground state's functional, another stands in. Harmonic vibrations give the ions' part. Against measurements, r²SCAN's electronic permittivity was typically 5% off (HSE06's 2%), at worst 31% high or 66% low, and the top frequency 3%. Across 120 crystals, r²SCAN's static permittivity was typically 4% off below 20, and 21% above. Our DFT code gives the electrons' response and force constants. A repeat uses VASP. Our own scripts take slopes where runs give only forces or Berry phases, impose symmetry and sum rules, find the modes, and apply Gonze and Lee's formulas."}, "notes": ["Our DFT code calculated the response to a field and the vibrations at Γ by perturbation theory in LDA, for the relaxed crystal."], "values": {"electronic_permittivity": 5.45, "static_permittivity": 194.9, "refractive_index": 2.335, "birefringence": 0, "lowest_optical_vibration_at_Γ_in_cm⁻¹": 93, "highest_vibration_at_Γ_without_the_longitudinal_shift_in_cm⁻¹": 553, "highest_vibration_at_Γ_with_the_longitudinal_shift_in_cm⁻¹": 816}, "structure": {"cell": {"a": 3.952}, "sites": [["K", "1a", 0, 0, 0], ["Ta", "1b", 0.5, 0.5, 0.5], ["O", "3c", 0, 0.5, 0.5]], "relaxed_in": "LDA", "starting_structure": "a measured one from the Crystallography Open Database"}, "notes_on_the_results": {"notes": ["Electronic permittivity ε∞, with the ions held: 5.45. Well below the gap and above the vibrations, the mean gives a refractive index of 2.335.", "Born charges in e, as means over directions: K +1.15, Ta +8.73, O −3.29 (principal values −6.50, −1.69 and −1.69).", "Static permittivity, with the ions free and the cell held: 195. Of the 189 that the ions add to the mean, 181 comes from the vibration at 93 cm⁻¹ (kinetic energy 70% O and 27% Ta). The polar vibrations' mean frequency, weighted by what each adds and taken over inverse squares, is 95 cm⁻¹.", "Optical vibrations at Γ, without the longitudinal shift, in cm⁻¹: 93* (×3), 181* (×3), 246 (×3), 553* (×3). Those marked * are infrared-active. The lowest one's kinetic energy is 70% O and 27% Ta, and the highest one's 100% O. With the field that a long polar wave brings, the highest frequency in any direction is 816 cm⁻¹, and that vibration's kinetic energy is 92% O."]}, "run_times": {"this_calculation": ["Our DFT code, LDA DFPT Γ-point phonons, permittivity and Born charges with their ground state (5 atoms, 256 k-points, 256-point k-mesh for the field's response in a reduced basis): 28 s on 4 vCPUs (Intel Xeon)."]}}